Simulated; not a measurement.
{"series": "A free film of monoclinic (P2₁/c) HfO2 with (001) faces, 2 layers of cations thick, bare", "what_changes": "the strain", "about": "These values are gathered from the members' own records, and the series may have further members that aren't given here. A pair of members is compared in the methods that have both. The methods disagree on it if two put it in opposite orders, each by more than any stated margin, and it's otherwise too close to tell if one is within that margin. Signs are counted likewise. A percentage is null where the mean size is within the margin. Agreement between methods doesn't show that they're right.", "quantities": [{"quantity": "the film's energy over the compound's usual crystal, in meV per cation", "methods_and_checks": ["Single points, in VASP unless another code is named, on r²SCAN+rVV10 structures that the learned potential PET-MAD searched, at 0 K with static nuclei. One-shot HSE06 is HSE06's energy and levels on r²SCAN+rVV10's orbitals, without self-consistency. r²SCAN+rVV10's bare surface energies, as means over Wulff shapes, against 17 measured on oxides, nearly all by calorimetry on powders: 28% off on average (our mark is 25%), and 7 are too large in size; the changes between them are 79% off (mark 50%), and 37 of 49 go the right way. This missed our marks. The measurements disagree too: monoclinic ZrO2 has 3.45 J/m² by its heat of solution (Radha et al., 2009), and 1.93 by that of adsorbing water (Drazin and Castro, 2015). r²SCAN+rVV10's shifts of the outer atoms, against 18 from diffraction on TiO2, Al2O3, MgO and ZnO: 64% off on average (our mark is 40%), and 12 are too large in size; 16 of 18 have the right sign. This missed our marks. A search with twice the effort, from another seed, found a lower form, by over 0.02 J/m², in 0 of 40 bare films that keep their phase. The largest gain was 0.00 J/m², or 0% of their mean surface energy. The records give the forms so found, but a film with no such start may have missed as much."], "members": [{"member": "at its crystal's own lattice", "note": "A film that we count as having left this phase is 0.49 J/m² lower in r²SCAN+rVV10. Any faces with which it leaves its phase are passed over, so its faces needn't be those that it has at other thicknesses.", "r²SCAN+rVV10": 1846.7, "r²SCAN": 1654.3, "PBEsol": 1567.1, "LDA": 1783.8, "one-shot HSE06": 1531.3, "HSE06": 1527.4}, {"member": "with its lattice free", "note": "It has left its phase, as it was cut.", "r²SCAN+rVV10": 928.7, "r²SCAN": 748.4, "PBEsol": 699.0, "LDA": 884.9, "one-shot HSE06": 619.5, "HSE06": 618.8}], "agreement": {"margin": 8.0, "all methods": {"on_each_member's_sign": {"agree": 2, "disagree": 0}, "on_each_pair's_order": {"agree": 1, "disagree": 0}}, "r²SCAN against r²SCAN+rVV10": {"on_each_member's_sign": {"agree": 2, "disagree": 0}, "on_each_pair's_order": {"agree": 1, "disagree": 0}, "mean_difference": -186.0, "mean_absolute_difference_as_percent_of_the_mean_size": 13.4, "mean_absolute_difference_in_changes_between_members_as_percent_of_their_mean_size": 1.3}, "PBEsol against r²SCAN+rVV10": {"on_each_member's_sign": {"agree": 2, "disagree": 0}, "on_each_pair's_order": {"agree": 1, "disagree": 0}, "mean_difference": -255.0, "mean_absolute_difference_as_percent_of_the_mean_size": 18.4, "mean_absolute_difference_in_changes_between_members_as_percent_of_their_mean_size": 5.4}, "LDA against r²SCAN+rVV10": {"on_each_member's_sign": {"agree": 2, "disagree": 0}, "on_each_pair's_order": {"agree": 1, "disagree": 0}, "mean_difference": -53.4, "mean_absolute_difference_as_percent_of_the_mean_size": 3.8, "mean_absolute_difference_in_changes_between_members_as_percent_of_their_mean_size": 2.1}, "one-shot HSE06 against r²SCAN+rVV10": {"on_each_member's_sign": {"agree": 2, "disagree": 0}, "on_each_pair's_order": {"agree": 1, "disagree": 0}, "mean_difference": -312.0, "mean_absolute_difference_as_percent_of_the_mean_size": 22.5, "mean_absolute_difference_in_changes_between_members_as_percent_of_their_mean_size": 0.7}, "HSE06 against r²SCAN+rVV10": {"on_each_member's_sign": {"agree": 2, "disagree": 0}, "on_each_pair's_order": {"agree": 1, "disagree": 0}, "mean_difference": -315.0, "mean_absolute_difference_as_percent_of_the_mean_size": 22.7, "mean_absolute_difference_in_changes_between_members_as_percent_of_their_mean_size": 1.0}}}, {"quantity": "the film's gap, in eV", "methods_and_checks": ["Single points, in VASP unless another code is named, on r²SCAN+rVV10 structures that the learned potential PET-MAD searched, at 0 K with static nuclei. One-shot HSE06 is HSE06's energy and levels on r²SCAN+rVV10's orbitals, without self-consistency. The crystals' ionisation energies in HSE06, one-shot or self-consistent, against 9 from photoemission on oxides and GaN: 7% off on average (our mark is 10%), and 3 are too large in size; the changes between them are 71% off (mark 50%), and 24 of 27 go the right way. This missed our marks. A search with twice the effort, from another seed, found a lower form, by over 0.02 J/m², in 0 of 40 bare films that keep their phase. The largest gain was 0.00 J/m², or 0% of their mean surface energy. The records give the forms so found, but a film with no such start may have missed as much. One-shot gaps are wider than self-consistent ones by 10% in TiO2, 32% in CeO2, and within 5% of them in our other compounds that had both."], "members": [{"member": "at its crystal's own lattice", "note": "A film that we count as having left this phase is 0.49 J/m² lower in r²SCAN+rVV10. Any faces with which it leaves its phase are passed over, so its faces needn't be those that it has at other thicknesses.", "r²SCAN+rVV10": 3.89, "one-shot HSE06": 5.0, "HSE06": 4.86}, {"member": "with its lattice free", "note": "It has left its phase, as it was cut.", "r²SCAN+rVV10": 5.6, "one-shot HSE06": 6.9, "HSE06": 6.78}], "agreement": {"margin": 0.05, "all methods": {"on_each_member's_sign": {"agree": 2, "disagree": 0}, "on_each_pair's_order": {"agree": 1, "disagree": 0}}, "one-shot HSE06 against r²SCAN+rVV10": {"on_each_member's_sign": {"agree": 2, "disagree": 0}, "on_each_pair's_order": {"agree": 1, "disagree": 0}, "mean_difference": 1.21, "mean_absolute_difference_as_percent_of_the_mean_size": 25.4, "mean_absolute_difference_in_changes_between_members_as_percent_of_their_mean_size": 11.1}, "HSE06 against r²SCAN+rVV10": {"on_each_member's_sign": {"agree": 2, "disagree": 0}, "on_each_pair's_order": {"agree": 1, "disagree": 0}, "mean_difference": 1.08, "mean_absolute_difference_as_percent_of_the_mean_size": 22.7, "mean_absolute_difference_in_changes_between_members_as_percent_of_their_mean_size": 12.3}}}]}